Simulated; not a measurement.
{"formula": "CBrF3", "space_group": "P2_1/c", "property": "orbital make-up of the electronic states", "method": {"name": "r²SCAN+rVV10, with Löwdin's projections of the states", "program": "our DFT code", "known_error": "In our tests on 61 crystals, our DFT code and VASP agreed within 0.05 eV on a centre and 1 point on a share nine times in ten, but another choice of orbitals often changes a share by 10 to 60% of itself, and typically moves a centre by 0.1 eV, or by 0.3 for an early metal's d and 0.7 for a metal's p."}, "notes": ["Our DFT code projects the states on free atoms' orbitals, made orthogonal by Löwdin's method, and our own script averages over energy, so counts and shares are approximate.", "A shell's centre is the mean energy of the middle 80% of its filled states, over all its element's atoms, and its marks are the means around their 10% and 90% points. Its count includes its share of the bonds, so a formally empty shell has one too.", "What a shell has below the lowest energy that is counted, as in the 2s bands of N, O and F, is left out, so its count can be short.", "Energies are from the valence-band top, and states are counted down to −12 eV. A shell may have gaps between its marks, so its centre is a mean and needn't be a level. Weight in a distant band can pull a mark far out, and the centre too.", "The shares of the highest filled and the lowest empty state are means over any states that are degenerate with them. Those within 0.3 eV can differ, since a flatter band nearby can outweigh that state.", "The rest of the states lies in shells that aren't named, such as most elements' outer s, or in no orbital, as between the atoms.", "These states are calculated without spin–orbit coupling, which would split Br 4p.", "The remaining notes are on the crystal's structure and ground state.", "In a crystal of molecules, the gap in r²SCAN+rVV10 was typically 35 to 45% narrower than by G₀W₀ in our tests."], "values": {"filled_shells": {"C 2p": {"electrons_per_atom": 1.3, "centre_eV": -7.83, "lower_mark_eV": -8.5, "upper_mark_eV": -4.3}, "Br 4p": {"electrons_per_atom": 5.0, "centre_eV": -0.84, "lower_mark_eV": -4.1, "upper_mark_eV": -0.1}, "F 2p": {"electrons_per_atom": 5.3, "centre_eV": -5.22, "lower_mark_eV": -9.1, "upper_mark_eV": -2.9}}, "shares_within_0.3_eV_of_the_valence_band_top_percent": {"Br 4p": 95, "F 2p": 4, "C 2p": 1}, "shares_within_0.3_eV_of_the_conduction_band_bottom_percent": {"Br 4p": 40, "C 2p": 19, "F 2p": 7, "the rest": 34}, "shares_of_the_highest_filled_state_percent": {"Br 4p": 95, "F 2p": 4, "C 2p": 1}, "shares_of_the_lowest_empty_state_percent": {"Br 4p": 41, "C 2p": 19, "F 2p": 7, "the rest": 34}}, "structure": {"cell": {"a": 7.821, "b": 5.776, "c": 8.035, "beta": 112.58}, "sites": [["C", "4e", 0.1943, 0.1165, 0.3107], ["Br", "4e", 0.3482, 0.6121, 0.7579], ["F", "4e", 0.0303, 0.1284, 0.1751], ["F", "4e", 0.1687, 0.0602, 0.4594], ["F", "4e", 0.2743, 0.1769, 0.834]], "relaxed_in": "r²SCAN+rVV10", "starting_structure": "a measured one from the Crystallography Open Database"}, "ground_state": {"method": "r²SCAN+rVV10", "program": "our DFT code", "energy_above_hull_meV_per_atom": 86, "magnetic_order": "none"}, "run_times": {"this_property": ["Our DFT code, r²SCAN+rVV10 single point with density of states (20 atoms, 80 k-points, 640-point k-mesh for the density of states): 38 s on 16 vCPUs (AMD EPYC)."]}}